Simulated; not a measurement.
{"formula": "CuCoMn4S8", "space_group": "F-43m", "property": "magnetic moments under pressure", "method": {"name": "r²SCAN, from cells of slightly less and more volume with the shape and atoms relaxed, at 0 K", "program": "dft", "known_error": "In our tests of r²SCAN on three strongly magnetic metals, the net moment's fall with pressure was within 12% of the measured one in two of them, but three times too small in YFe₂, and in 29 crystals whose d ln m/d ln V was 1 or more, another meta-GGA found no magnetic order in half, and typically differed by a factor of two in the rest."}, "notes": ["The remaining notes are on the crystal's structure and ground state.", "Without a U, r²SCAN can turn an insulating sulfide or selenide with moments into a metal, as r²SCAN did GaV₄S₈ in our tests, though most such metals had no gap in HSE06 either.", "r²SCAN can give a metal moments that are too large, or that the real one lacks, and can choose the wrong order."], "values": {"log_moment_slope_with_log_volume": 0.77, "hydrostatic_bulk_modulus_GPa": 80.8}, "structure": {"cell": {"a": 9.899}, "sites": [["Cu", "4a", 0, 0, 0], ["Co", "4c", 0.25, 0.25, 0.25], ["Mn", "16e", 0.6254, 0.6254, 0.6254], ["S", "16e", 0.38, 0.38, 0.38], ["S", "16e", 0.8687, 0.8687, 0.8687]], "relaxed_in": "r²SCAN", "starting_structure": "a calculated one, made by putting other elements into a structure from the Materials Project or the Crystallography Open Database and relaxing it with the learned potential PET-OMat"}, "ground_state": {"method": "r²SCAN", "program": "dft", "energy_above_hull_meV_per_atom": 5, "magnetic_order": "ferrimagnetic"}, "notes_on_the_results": {"notes": ["With 2% less and more volume (steps of 0.02 in ln V), and the shape and atoms relaxed, in the same magnetic order, the pressure changes by +1.68 and −1.56 GPa, which is a bulk modulus of 80.8 GPa.", "The integral of the spin density's size, which is 1.38 μB per atom, changes by −1.57% when squeezed and by +1.51% when stretched, so d ln m/d ln V is 0.77. The net moment doesn't change."]}, "run_times": {"this_property": ["r²SCAN relaxation in a fixed cell, 3 runs (14 atoms, 7×7×7 k-mesh, spin-polarised, 3 steps): 20 to 23 s each on 16 vCPUs (AMD EPYC), summing to 63 s."]}}